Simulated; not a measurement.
{"formula": "MgGeO3", "space_group": "C2/c", "property": "thermal expansion", "method": {"name": "the quasi-harmonic approximation to first order (Grüneisen's relation), by finite displacements in r²SCAN", "program": "The DFT code for the forces and stresses, with our own scripts for the phonons and their sums", "known_error": "In our test of r²SCAN on 31 insulators without moments, mostly simple and all bonded in three dimensions, the mean coefficient near 300 K was typically 9% from the measured one, and nine in ten were within 20%, while the seven whose axes were compared, all uniaxial, were typically 1 × 10⁻⁶/K off along an axis and 4 at worst, which a crystal that expands more may exceed."}, "notes": ["The phonons are frozen waves at 2 special wavevectors, in supercells of up to 40 atoms, with the crystal pulled and pushed by up to 0.8%.", "The modes and the stiffness are kept as at 0 K, so above 300 K a real crystal's coefficient usually rises further than these do.", "The full quasi-harmonic approximation, which lets the crystal soften as it swells and here, as a simplification, takes each frequency as a straight line in the strain, tends to overshoot in insulators.", "The listed modes are at the volume of 0 K, and their Grüneisen parameters are for pressure from all sides. A single mode's is less sure than a group's, above all at a low frequency.", "Left out are defects, melting and other changes of phase, and any anharmonicity beyond the modes' shift with strain.", "A mean coefficient is over the directions, and at one temperature unless a range is named. The bulk moduli are Reuss's bound. Those at 0 and 300 K are the static lattice's at those temperatures' volumes, so they have only the softening that comes from swelling. The modes are grouped by frequency, and their Grüneisen parameters are weighted by heat capacity. Those, the thermal pressures and any compliances are at the volume of 0 K with zero-point motion, and the mean coefficient is the thermal pressure over three times the modulus there.", "Wavevectors q are in the reciprocal axes of the conventional cell.", "The remaining notes are on the crystal's structure and ground state.", "The gap in r²SCAN is typically 20 to 30% too narrow, by our tests."], "structure": {"cell": {"a": 9.604, "b": 8.931, "c": 5.163, "beta": 100.84}, "sites": [["Mg", "4e", 0, 0.0926, 0.25], ["Mg", "4e", 0, 0.7305, 0.25], ["Ge", "8f", 0.1997, 0.4052, 0.29], ["O", "8f", 0.116, 0.0904, 0.6309], ["O", "8f", 0.1172, 0.2566, 0.1182], ["O", "8f", 0.1389, 0.4302, 0.5981]], "relaxed_in": "r²SCAN", "starting_structure": "a measured one from the Crystallography Open Database"}, "values": {"mean_linear_expansion_at_300_K_1e-6_per_K": 8.0, "expansion_by_axis_at_300_K_1e-6_per_K": {"a": 9.2, "b": 10.5, "c": 5.9}, "principal_expansions_at_300_K_1e-6_per_K": [1.9, 10.5, 11.5], "mean_linear_expansion_by_temperature_1e-6_per_K": {"100 K": 2.6, "200 K": 6.1, "300 K": 8.0, "400 K": 9.0, "500 K": 9.5, "700 K": 10.1, "1000 K": 10.4, "1300 K": 10.6}, "mean_linear_expansion_from_300_to_1000_K_1e-6_per_K": 9.8, "fully_quasi_harmonic_expansion_at_300_K_1e-6_per_K": 8.3, "mean_gruneisen_parameter_at_300_K": 1.05, "mean_frequency_by_third_of_the_modes_cm-1": {"lowest": 197, "middle": 368, "highest": 683}, "gruneisen_parameter_by_third_of_the_modes": {"lowest": 1.0, "middle": 1.2, "highest": 0.9}, "part_of_mean_expansion_by_third_of_the_modes_1e-6_per_K": {"lowest": 3.2, "middle": 3.4, "highest": 1.4}, "thermal_pressure_at_300_K_MPa_per_K": 2.8, "zero_point_swelling_percent_of_volume": 0.9, "volume_at_300_K_Å3_per_atom": 11.01, "density_at_300_K_g_per_cm3": 4.37, "static_bulk_modulus_GPa": 124, "bulk_modulus_at_0_K_GPa": 119, "bulk_modulus_at_300_K_GPa": 116, "heat_capacity_at_constant_pressure_at_300_K_J_per_K_mol_atoms": 18.0, "specific_heat_at_300_K_J_per_g_K": 0.621, "calculated_wavevectors": [{"at": "q = (1/2, 1/2, 0)", "percent_of_zone": 50.0, "modes_as_cm-1_and_gruneisen_parameter": [[83, 1.0], [86, 1.1], [98, 2.2], [105, 0.7], [141, 1.1], [162, 1.2], [170, 0.62], [190, 0.35], [194, 0.87], [201, 0.71], [201, 1.43], [221, 0.51], [228, 1.45], [240, 1.67], [240, 1.45], [249, 0.56], [251, 0.68], [265, 1.38], [269, 0.65], [278, 1.59], [296, 1.44], [297, 1.16], [300, 0.92], [312, 1.33], [325, 0.98], [336, 1.35], [339, 1.45], [343, 1.45], [351, 2.06], [368, 0.77], [382, 1.24], [384, 0.94], [403, 0.96], [409, 1.06], [411, 1.15], [417, 1.28], [425, 1.06], [425, 1.3], [450, 0.85], [452, 1.32], [467, 1.05], [472, 0.95], [481, 0.83], [488, 1.1], [552, 1.15], [572, 1.07], [582, 0.99], [604, 1.18], [685, 0.51], [687, 0.52], [723, 0.7], [727, 0.8], [773, 0.76], [788, 0.68], [799, 0.77], [800, 0.77], [830, 0.71], [840, 0.71], [852, 0.69], [893, 0.68]]}, {"at": "q = (1/2, 1/2, 1/2)", "percent_of_zone": 50.0, "modes_as_cm-1_and_gruneisen_parameter": [[126, 1.0], [133, 0.4], [138, 0.5], [148, 1.1], [154, 1.1], [155, 0.7], [158, 0.3], [185, 0.69], [196, 0.16], [200, 1.19], [207, 0.53], [216, 0.95], [217, 1.59], [228, 0.75], [230, 1.06], [249, 1.47], [250, 1.03], [253, 1.14], [271, 1.24], [277, 0.86], [281, 1.82], [283, 0.93], [284, 1.26], [314, 1.82], [315, 1.46], [330, 1.48], [337, 1.49], [347, 1.1], [359, 1.27], [359, 1.04], [368, 1.3], [369, 1.39], [378, 1.43], [380, 1.44], [404, 0.97], [411, 1.2], [418, 1.11], [439, 1.05], [458, 1.04], [463, 1.21], [468, 1.03], [480, 0.99], [493, 0.88], [523, 0.98], [566, 1.02], [576, 0.98], [591, 0.99], [601, 1.06], [702, 0.73], [706, 0.63], [727, 0.72], [729, 0.5], [772, 0.66], [775, 0.8], [793, 0.78], [799, 0.74], [836, 0.69], [842, 0.69], [852, 0.71], [865, 0.69]]}]}, "measured": ["Measured: bulk modulus 127 GPa (high-clinoenstatite, powder, 298 K, Birch-Murnaghan fit with K' fixed at 4, high-pressure XRD).", "Measured: bulk modulus 131 GPa (high-clinoenstatite, elastic wave velocity).", "Measured on MgGeO3 (ilmenite, R-3): density 4.97 g/cm³.", "Measured on MgGeO3 (R-3): linear thermal expansion coefficient 7.77 10⁻⁶/K (333 K, X-ray powder diffraction).", "Measured on MgGeO3 (R-3): linear thermal expansion coefficient 6.84 10⁻⁶/K (in the basal plane, 315 K, X-ray powder diffraction).", "Measured: volume 10.88 Å³/atom (293 K, diffraction)."], "ground_state": {"method": "r²SCAN", "program": "dft", "energy_above_hull_meV_per_atom": 0, "magnetic_order": "none"}, "notes_on_the_results": {"notes": ["As a check, a set that samples the zone more coarsely (one special wavevector, in a supercell of 40 atoms) gives a mean coefficient of 8.2 × 10⁻⁶/K and a mean Grüneisen parameter of 1.08. In one direction the two sets' coefficients differ by up to 1.3 × 10⁻⁶/K. Both sets were chosen by the learned potentials PET-OMAD and PET-MAD, which give 11.9 and 8.3 × 10⁻⁶/K for the mean coefficient, on structures that the potentials relaxed and DFT didn't.", "In the coarser set of wavevectors, the Grüneisen parameters of the groups of modes differ by up to 0.12, and their mean frequencies by up to 1%.", "No mode at these wavevectors has a negative Grüneisen parameter.", "In so low a symmetry the expansion's principal directions needn't be the cell's axes. That of the lowest coefficient lies at 61° to a, 90° to b and 40° to c, and that of the highest at 29° to a, 90° to b and 50° to c. At the rate that holds at 300 K, β changes by +0.51° for each 1000 K.", "In DFT the crystal has no imaginary mode at the wavevectors that were calculated for these numbers, near the volume that zero-point motion gives it. It is stable throughout the zone in the learned potentials PET-OMAD, PET-MAD and PET-OMat, on structures that the potentials relaxed and DFT didn't.", "A separate calculation of its harmonic spectrum, by frozen waves, found no imaginary mode at its own wavevectors."]}, "run_times": {"this_property": ["The learned potential PET-OMAD, relaxation, and quasi-harmonic phonons in supercells (20-atom unit cell): 3.2 min on 16 vCPUs (AMD EPYC).", "The learned potential PET-MAD, relaxation, and quasi-harmonic phonons in supercells (20-atom unit cell): 3.8 min on 16 vCPUs (AMD EPYC).", "The learned potential PET-OMat, relaxation, and quasi-harmonic phonons in supercells (20-atom unit cell): 3.5 min on 16 vCPUs (AMD EPYC).", "r²SCAN single point, 60 runs (20 atoms, 108 k-points): 10 to 23 s each on 4 vCPUs (AMD EPYC), summing to 16 min.", "r²SCAN single point, 608 runs (40 atoms): from 17 s to 41 s (both of those: 40 k-points) on 16 vCPUs (AMD EPYC), summing to 4.0 h.", "Together these used 68 vCPU-hours."]}}